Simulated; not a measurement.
{"step": "Mo((CH3)3CN)2(N(CH3)2)2* → Mo((CH3)3CN)(N(CH3)2)2* + (CH3)3CN*", "covered_by": "NH*, 16 in the cell, or 9.1 a nm²", "face": "Mo(110)", "about": "Part of a network of reactions for the thermal atomic layer deposition of Mo on itself. The slab was cut from the crystal at rev-vdW-DF2's lattice (a = 3.149 Å), and is 6.7 Å thick, with its lowest 50% of atoms held. In rev-vdW-DF2's tests of this slab with Cl, CO and an adatom, a finer k-mesh than the energies' moved an energy of adsorption by up to 0.03 eV (1.5%), a wider cell (where the site was the same) by 0.02 eV (0.8%), and more held layers by 0.02 eV (0.9%), where the percentages are of those energies' mean size. ", "method": "Plane-wave PAW DFT in our DFT code. rev-vdW-DF2 made the structures and vibrations, from starts that learned potentials proposed, and r²SCAN+rVV10, optB88-vdW and RPBE are single points on those structures. optB88-vdW is close kin to rev-vdW-DF2, so their agreement shows little. RPBE has no dispersion, so it binds large fragments too weakly, to the slab and to each other. A star marks what is adsorbed. Energies are electronic, with no zero-point energy unless they say so. PET-MAD ran with D3 dispersion. The slab is Mo100, with its lowest 50 atoms held, in a cell of 1.75 nm² by 25 Å, with a dipole correction. Its k-mesh is 2×2 shifted for structures and 3×3 for energies, which are extrapolated from a Gaussian smearing of 0.2 eV. Each energy had a search for lower electronic states. rev-vdW-DF2's also tested for a magnet, and the other methods have spin only where it found one. In a bond or a structure the slab's atoms are marked (s) and the layer's (l), and z is from the slab's highest atom under the layer alone. Atoms count as bonded within 1.22 times the sum of their covalent radii plus 0.1 Å, and hollows of different stacking aren't told apart. Wavenumbers are with the slab held still, so by the reduced mass the stretch of a bond to one of its atoms is too low, by up to about half where that atom is much the lighter. The layer is held still too, so the stretch of a heavy atom's bond to one of its light atoms can be several times too low. The layer's copies are spectators, and whatever the equation names is added to them. Every structure has that same count, which stay whole on the slab but are arranged anew, and its energy is taken against the layer alone, as its own search arranged it, which needn't be the lowest way. What is added can squeeze the spectators into the rest of a small cell, which can cost more than on a wide face at this coverage. Only a metal atom that is added, bare or in a complex, may bond to spectators, and not if one of its ligands is their like. Any other bond to one counts as another species, and so as another step. Whether such a layer would form, or last at a process's temperature, isn't tested here. Each reactant and product is at its lowest found, in a cell of its own with the whole layer. But Mo((CH3)3CN)2(N(CH3)2)2* was sought by landing the free molecule, so a lower form may lie behind a barrier. A path may pass through such a form, and the values still count from the given one.", "the_layer_alone_in_rev-vdW-DF2": {"copies_by_their_bonds": {"N to 3 Mo": 11, "N to 4 Mo": 5}}, "search": "The learned potential PET-MAD began 18 scans and 40 guesses with the bonds half made, tried tops in 96 further arrangements of the spectators, and refined the lowest. DFT tried 3 of its lowest paths, and a lower one may exist. Moves between sites, of the spectators too, are taken to be faster than the step.", "known_errors": ["Against 15 barriers of small molecules on Ru, Rh, Ir and NiAl, derived from measurements (three are those of functionals that match molecular beams, one of them RPBE), the mean absolute error was 0.41 eV (46% of the mean size) in rev-vdW-DF2, 0.50 (55%) in r²SCAN+rVV10, 0.35 (39%) in optB88-vdW and 0.16 (18%) in RPBE. On average rev-vdW-DF2 put the 7 from the gas 0.56 eV (77%) too low, the 5 splittings on the surface 0.29 eV (31%) too low and the 3 recombinations 0.28 eV (22%) too high. In rev-vdW-DF2, 29 differences between them of over 0.2 eV (0.87 on average) were 58% off, and 86% had the right sign. So rev-vdW-DF2 missed our pass mark (0.2 eV and 25%, with differences under 50% off and 85% right in sign). RPBE met it. Trends between faces are barely tested. No measured case had a halogen, a precursor or a large ligand, or was on Mo or a silicide.", "In all 26 whole reactions that were checked against tabulated enthalpies (of metal halides, carbonyls and RuO₄), all four methods put the way from the gaseous precursor to the film too far uphill, by a mean 1.6 to 1.9 eV a molecule (47% to 57% of the mean size). Their spread doesn't show this error, and how it's shared among the steps is unknown.", "That check is of clean faces. Among spectators only two values were checked, water's binding among O on Ru and CO's barrier to burning among O on Rh (with 0.44 of a layer, against the measured 0.5), and the mean absolute error was 0.18 eV (20% of the mean size) in rev-vdW-DF2, 0.33 (37%) in r²SCAN+rVV10, 0.18 (21%) in optB88-vdW and 0.27 (30%) in RPBE. These are too few for a pass.", "A lower arrangement may exist. A fragment that is no step's reactant has seldom had such a start.", "Of 161 random states and tops on covered faces, a search twice as long from another seed found one lower by over 0.1 eV for 29 (18%), by 1.12 eV at most, and only a higher one for 25. It found one for 1 of the 2 that had none.", "In 14 random cases with no spin in the narrower cells, VASP's r²SCAN+rVV10 gave the saddles' heights over their two ends within 0.008 eV of this program's on average (1.0% of their mean size), and 0.04 eV at worst."], "outcome": "The top is a saddle that was converged on DFT's forces, with a negative curvature along its mode. DFT relaxations from its two sides gave the structures before and after it. Those could stop at 0.05 eV/Å, so either may be a shelf and no true minimum.", "top_above_the_reactants_eV": {"covered": {"rev-vdW-DF2": 1.37}, "clean": {"rev-vdW-DF2": 0.46, "r²SCAN+rVV10": 0.46, "optB88-vdW": 0.44, "RPBE": 0.21}}, "top_above_the_free_molecule_eV": {"covered": {"r²SCAN+rVV10": -0.35, "optB88-vdW": 0.24, "RPBE": 5.44, "signs": "differ"}, "clean": {"rev-vdW-DF2": -4.22, "r²SCAN+rVV10": -4.81, "optB88-vdW": -4.24, "RPBE": -0.22}}, "rise_of_the_top_from_the_clean_face_eV": {"rev-vdW-DF2": 4.54, "r²SCAN+rVV10": 4.46, "optB88-vdW": 4.48, "RPBE": 5.67, "range": "1.21 eV, 25% of their mean size (0.08 eV without RPBE)", "signs": "agree"}, "rates": {"about": "By transition-state theory, at kT/h over the highest in free energy of the top and the two sides, with no tunnelling, diffusion or count of equivalent paths. Where two fragments meet, a constant is per site, and is to be multiplied by both coverages. The adsorbate's atoms vibrate harmonically on a rigid slab, with imaginary modes and those under 50 cm⁻¹ raised to that, which understates the entropy of what is loosely bound. They leave out the layer's own vibrations and the entropy of its arrangements. The products apart have no energy here, so no rise to them is counted.", "°C": [200, 300, 400], "forward": {"rev-vdW-DF2_zero_point_change_to_the_top_eV": 0.14, "rev-vdW-DF2_prefactor_over_the_top_at_300_°C_per_s": "4.2e+06", "log10_rate_constant_per_s": {"rev-vdW-DF2": [-9.2, -6.6, -4.8], "r²SCAN+rVV10": [-4.6, -2.8, -1.5], "optB88-vdW": [-11.7, -8.7, -6.6], "RPBE": [-46.0, -37.0, -30.7], "range": [41.4, 34.2, 29.2], "range_without_RPBE": [7.1, 5.9, 5.1]}}, "from_the_gas": {"about": "Of an ideal gas that is trapped at every collision, and then either leaves or takes this step, on 15 sites a nm². It assumes a free way to where the path begins, which may be a ready hole in the layer, so the real chance may be orders of magnitude lower.", "collisions_per_site_and_s_at_10_Pa": [4500.0, 4100.0, 3700.0], "log10_chance_per_collision_if_the_way_in_is_free": {"rev-vdW-DF2": [-17.9, -17.0, -16.4], "r²SCAN+rVV10": [-10.7, -11.1, -11.4], "optB88-vdW": [-16.9, -16.3, -15.8], "RPBE": [-72.4, -62.0, -54.8], "range": [61.7, 50.9, 43.4], "range_without_RPBE": [7.2, 5.9, 5.0]}}}, "in_rev-vdW-DF2": {"apart": {"Mo((CH3)3CN)2(N(CH3)2)2*": "it lies clear of the slab"}, "along_the_path": {"before": {"eV_against_the_top_on_the_structures_mesh": -0.77, "parting_Mo1–N29_Å": 2.06, "bonded": "Mo to 4 Mo; N to 1 Mo (×4)"}, "top": {"eV_against_the_top_on_the_structures_mesh": 0.0, "parting_Mo1–N29_Å": 3.35, "bonded": "Mo to 4 Mo; N to 1 Mo (×3); N to 2 Mo"}, "after": {"eV_against_the_top_on_the_structures_mesh": -0.53, "parting_Mo1–N29_Å": 4.17, "bonded": "Mo to 4 Mo; N to 1 Mo (×3); N to 3 Mo"}}, "at_the_top": {"bonds_to_the_slab_Å": {"Mo1–Mo(s)": [2.59, 2.64, 2.67, 3.2], "N15–Mo(s)": [2.02], "N29–Mo(s)": [1.92, 2.51], "N34–Mo(s)": [2.35], "N43–Mo(s)": [2.29]}, "own_bonds_Å": {"C2–C6": 1.55, "C6–C7": 1.54, "C6–C11": 1.55, "Mo1–N15": 1.92, "C6–N15": 1.49, "C16–C20": 1.56, "C20–C21": 1.54, "C20–C25": 1.56, "C20–N29": 1.5, "Mo1–N34": 2.13, "C30–N34": 1.47, "N34–C35": 1.46, "Mo1–N43": 2.13, "C39–N43": 1.46, "N43–C44": 1.46}, "bader_charge_e": -1.61, "bader_charges_e": {"Mo1": 1.02, "C2": 0.02, "C6": 0.35, "C7": 0.01, "C11": 0.01, "N15": -1.07, "C16": 0.02, "C20": 0.35, "C21": 0.03, "C25": 0.03, "N29": -1.09, "C30": 0.3, "N34": -1.1, "C35": 0.31, "C39": 0.31, "N43": -1.1, "C44": 0.3}, "work_function_eV": {"the_layer_alone": 3.08, "with_it": 2.72}, "wavenumbers_cm-1": "85i 67 86 92 102 122 125 132 139 159 165 174 189 193 197 206 207 214 222 228 237 257 269 273 282 293 302 308 328 338 355 375 381 386 395 411 415 419 440 462 468 476 487 499 507 530 541 573 647 762 763 881 882 890 893 896 913 931 938 944 962 986 991 997 997 1019 1033 1062 1072 1117 1119 1122 1125 1132 1142 1153 1160 1163 1180 1197 1207 1327 1331 1334 1339 1359 1363 1367 1373 1390 1398 1405 1412 1416 1420 1422 1422 1425 1429 1429 1436 1439 1444 1447 1449 1451 1454 1457 1461 1465 1476 2829 2850 2875 2880 2894 2906 2907 2922 2932 2938 2939 2940 2943 2954 2962 2980 2984 2988 2995 2997 3009 3010 3019 3041 3041 3058 3074 3074 3084 3088", "to_the_nearest_spectators_Å": ["H4–H(l) 1.70", "H41–H(l) 1.76", "H37–H(l) 1.80"]}}, "notes": ["Mo((CH3)3CN)2(N(CH3)2)2* is bound differently on the clean face (Mo to 4 Mo; N to 1 Mo (×4)), so the two faces' values are of unlike states.", "In RPBE the reactant lies above the free molecule at this structure, so barriers and rates from that state mean little there."], "doubts": ["Some of these results are doubtful; see the notes after them."], "notes_on_the_results": {"doubts": ["On PET-MAD 9 of 56 starts of Mo((CH3)3CN)2(N(CH3)2)2* broke up, so it may split where it reaches the slab, as most of those starts put it in a ready hole in the layer. Its state is only the lowest that stayed whole."]}, "run_times": ["a search for a fragment's layers with the learned potential PET-MAD (158 atoms): 1,638 s on 16 vCPUs (AMD EPYC).", "anneals by molecular dynamics, and relaxations with a learned potential, and not DFT (132 atoms): 91 s on one shared H100.", "relaxations with a learned potential, and not DFT (132 atoms): 2 s on one shared H100.", "rev-vdW-DF2 relaxation of a slab in our DFT code, 5 runs (132 atoms): 108 to 207 s each on 16 vCPUs (AMD EPYC).", "rev-vdW-DF2 single point on a slab in our DFT code, with a search for lower electronic states, 3 runs (132 atoms): 90 to 723 s each on 16 vCPUs (AMD EPYC).", "a search for a fragment's poses with the learned potential PET-MAD (147 atoms): 1,526 s on 16 vCPUs (AMD EPYC).", "a search for a step's saddles with the learned potential PET-MAD, 3 runs (147 to 179 atoms): 925 to 4,436 s each on 16 vCPUs (AMD EPYC, Intel Xeon).", "a search for a fragment's poses among spectators with the learned potential PET-MAD (179 atoms): 2,258 s on 16 vCPUs (AMD EPYC).", "rev-vdW-DF2 search for a saddle and its ends in our DFT code, with the learned potential PET-MAD choosing the steps (179 atoms): 2,418 s on 16 vCPUs (AMD EPYC).", "r²SCAN+rVV10 single point on a slab in our DFT code, with a search for lower electronic states, 2 runs (132 to 179 atoms): 408 to 503 s each on 16 vCPUs (AMD EPYC).", "optB88-vdW single point on a slab in our DFT code, with a search for lower electronic states, 2 runs (132 to 179 atoms): 112 to 181 s each on 16 vCPUs (AMD EPYC).", "RPBE single point on a slab in our DFT code, with a search for lower electronic states, 2 runs (132 to 179 atoms): 142 to 403 s each on 16 vCPUs (AMD EPYC, Intel Xeon).", "a run of our DFT code that needed more memory (179 atoms): 243 s on 16 vCPUs (AMD EPYC).", "rev-vdW-DF2 single point on a slab in our DFT code, with a search for lower electronic states (179 atoms): 1,427 s on 32 vCPUs (Intel Xeon).", "rev-vdW-DF2 force constants of an adsorbate by finite differences in our DFT code, 8 runs (179 atoms): 1,573 to 4,543 s each on 16 vCPUs (AMD EPYC, Intel Xeon)."]}